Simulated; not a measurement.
{"formula": "Cu2HgIn2S5", "space_group": "Cm", "property": "electric field gradients and quadrupole couplings", "method": {"name": "r²SCAN", "program": "dft", "known_error": "These runs use's own PAW data, which differ from the ground state's."}, "notes": ["The gradients are for atoms at rest. Vzz is the tensor's principal value of largest size. A coupling is the size of eQVzz/h, for the isotope's tabulated quadrupole moment Q (Stone, IAEA, INDC(NDS)-0833, 2021). A site's number counts its element's sites in the structure's order.", "Spin–orbit coupling is left out, which can move the gradients at and beside Hg and In. In our tests it moved some heavy elements' by next to nothing, and Bi's in Bi₂Se₃ by over half.", "We haven't compared a gradient at Hg with measurement, so the known error doesn't cover it.", "The remaining notes are on the crystal's structure and ground state.", "r²SCAN puts Cu's and Ag's filled d levels too high, so such a compound's gap is typically 0.6 to 1.1 eV too narrow, and can close."], "caution": "Some of these results are doubtful; see the notes after them.", "structure": {"cell": {"a": 20.69, "b": 3.966, "c": 5.594, "beta": 105.41}, "sites": [["Cu", "2a", 0, 0, 0], ["Cu", "2a", 0.1903, 0, 0.1945], ["Hg", "2a", 0.4032, 0, 0.4164], ["In", "2a", 0.595, 0, 0.6058], ["In", "2a", 0.7924, 0, 0.8071], ["S", "2a", 0.0946, 0, 0.3325], ["S", "2a", 0.2858, 0, 0.5265], ["S", "2a", 0.4998, 0, 0.7941], ["S", "2a", 0.694, 0, 0.9823], ["S", "2a", 0.9013, 0, 0.1222]], "relaxed_in": "r²SCAN", "starting_structure": "a calculated one, made by putting other elements into a structure from the Materials Project or the Crystallography Open Database and relaxing it with the learned potential PET-OMat"}, "values": {"sites": {"Cu1": {"Vzz_1e21_V_per_m2": -1.45, "asymmetry": 0.87, "isotope": "63Cu", "quadrupole_coupling_size_MHz": 7.72, "highest_NQR_line_MHz": 4.32}, "Cu2": {"Vzz_1e21_V_per_m2": 1.04, "asymmetry": 0.78, "isotope": "63Cu", "quadrupole_coupling_size_MHz": 5.51, "highest_NQR_line_MHz": 3.02}, "Hg": {"Vzz_1e21_V_per_m2": -15.7, "asymmetry": 0.62, "Vzz_axis": "at 12° to its shortest bond (to S)", "isotope": "201Hg", "quadrupole_coupling_size_MHz": 147, "highest_NQR_line_MHz": 77.9}, "In1": {"Vzz_1e21_V_per_m2": -3.56, "asymmetry": 0.41, "isotope": "115In", "quadrupole_coupling_size_MHz": 66.5, "highest_NQR_line_MHz": 10.9}, "In2": {"Vzz_1e21_V_per_m2": -4.43, "asymmetry": 0.31, "isotope": "115In", "quadrupole_coupling_size_MHz": 82.6, "highest_NQR_line_MHz": 13.7}, "S1": {"Vzz_1e21_V_per_m2": -6.75, "asymmetry": 0.54, "isotope": "33S", "quadrupole_coupling_size_MHz": 11.3, "highest_NQR_line_MHz": 5.93}, "S2": {"Vzz_1e21_V_per_m2": -4.4, "asymmetry": 0.6, "isotope": "33S", "quadrupole_coupling_size_MHz": 7.38, "highest_NQR_line_MHz": 3.91}, "S3": {"Vzz_1e21_V_per_m2": -7.13, "asymmetry": 0.49, "isotope": "33S", "quadrupole_coupling_size_MHz": 12.0, "highest_NQR_line_MHz": 6.21}, "S4": {"Vzz_1e21_V_per_m2": -6.09, "asymmetry": 0.66, "isotope": "33S", "quadrupole_coupling_size_MHz": 10.2, "highest_NQR_line_MHz": 5.46}, "S5": {"Vzz_1e21_V_per_m2": 5.22, "asymmetry": 0.47, "isotope": "33S", "quadrupole_coupling_size_MHz": 8.76, "highest_NQR_line_MHz": 4.54}}}, "ground_state": {"method": "r²SCAN", "program": "dft", "energy_above_hull_meV_per_atom": 13, "magnetic_order": "none"}, "notes_on_the_results": {"notes": ["At Cu1, Cu2, In1, In2, S1, S2, S3, S4 and S5, a coarser mesh of k-points may change the gradient by up to a quarter, or by 0.04 × 10²¹ V/m² where it is small.", "Where the asymmetry is near 1, Vzz's sign and axis say little."]}, "run_times": {"this_property": ["r²SCAN single point with electric field gradients (10 atoms, 1,875 k-points): 2.0 min on 16 vCPUs (Intel Xeon).", "r²SCAN single point with electric field gradients on a coarser k-mesh as a check (10 atoms, 960 k-points): 2.2 min on 4 vCPUs (Intel Xeon).", "Together these used 40 vCPU-minutes."]}}